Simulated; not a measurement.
{"series": "Ions by the loss of H from RuOₙH2, in the gas", "what_changes": "the number of O ligands, n", "about": "These values are gathered from the members' own records, and the series may have further members that aren't given here. A pair of members is compared in the methods that have both. The methods disagree on it if two put it in opposite orders, each by more than any stated margin, and it's otherwise too close to tell if one is within that margin. Signs are counted likewise. A percentage is null where the mean size is within the margin. Agreement between methods doesn't show that they're right.", "quantities": [{"quantity": "the threshold at 0 K of dissociative attachment, with the electron on what is lost, in eV", "methods_and_checks": ["A threshold is the least energy that an electron has to bring for the parts at rest, with no barrier or resonance calculated, and a negative one means that the step gives out energy. Single points in PySCF, in a triple-zeta basis with diffuse functions (quadruple zeta for CCSD(T)), on ωB97X-D3(BJ) structures, with a shared spin–orbit shift and, unless the value is vertical, zero-point energy. A member may never have been made. Each ion has the lowest form that any start reached. Other isomers weren't searched for, and may lie lower. Thresholds of attachment aren't checked against measurements."], "members": [{"member": "e⁻ + RuH2 → RuH + H⁻", "ωB97M-V": 1.86, "PBE0-D3(BJ)": 1.92, "r²SCAN-D4": 1.97, "B2GP-PLYP-D3(BJ)": 2.01, "CCSD(T)": 1.9}, {"member": "e⁻ + Ru(O)H2 → Ru(O)H + H⁻", "ωB97M-V": 1.98, "PBE0-D3(BJ)": 2.07, "r²SCAN-D4": 2.13, "B2GP-PLYP-D3(BJ)": 2.21, "CCSD(T)": 2.06}, {"member": "e⁻ + RuO2H2 → RuO2H + H⁻", "ωB97M-V": 2.19, "PBE0-D3(BJ)": 2.31, "r²SCAN-D4": 2.34, "B2GP-PLYP-D3(BJ)": 2.5, "CCSD(T)": 2.31}], "agreement": {"margin": 0.05, "all methods": {"on_each_member's_sign": {"agree": 3, "disagree": 0}, "on_each_pair's_order": {"agree": 3, "disagree": 0}}, "PBE0-D3(BJ) against ωB97M-V": {"on_each_member's_sign": {"agree": 3, "disagree": 0}, "on_each_pair's_order": {"agree": 3, "disagree": 0}, "mean_difference": 0.09, "mean_absolute_difference_as_percent_of_the_mean_size": 4.5, "mean_absolute_difference_in_changes_between_members_as_percent_of_their_mean_size": 18.2}, "r²SCAN-D4 against ωB97M-V": {"on_each_member's_sign": {"agree": 3, "disagree": 0}, "on_each_pair's_order": {"agree": 3, "disagree": 0}, "mean_difference": 0.137, "mean_absolute_difference_as_percent_of_the_mean_size": 6.8, "mean_absolute_difference_in_changes_between_members_as_percent_of_their_mean_size": 12.1}, "B2GP-PLYP-D3(BJ) against ωB97M-V": {"on_each_member's_sign": {"agree": 3, "disagree": 0}, "on_each_pair's_order": {"agree": 3, "disagree": 0}, "mean_difference": 0.23, "mean_absolute_difference_as_percent_of_the_mean_size": 11.4, "mean_absolute_difference_in_changes_between_members_as_percent_of_their_mean_size": 48.5}, "CCSD(T) against ωB97M-V": {"on_each_member's_sign": {"agree": 3, "disagree": 0}, "on_each_pair's_order": {"agree": 3, "disagree": 0}, "mean_difference": 0.08, "mean_absolute_difference_as_percent_of_the_mean_size": 4.0, "mean_absolute_difference_in_changes_between_members_as_percent_of_their_mean_size": 24.2}}}, {"quantity": "the threshold at 0 K of dissociative ionisation, in eV", "methods_and_checks": ["A threshold is the least energy that an electron has to bring for the parts at rest, with no barrier or resonance calculated, and a negative one means that the step gives out energy. Single points in PySCF, in a triple-zeta basis with diffuse functions (quadruple zeta for CCSD(T)), on ωB97X-D3(BJ) structures, with a shared spin–orbit shift and, unless the value is vertical, zero-point energy. A member may never have been made. Each ion has the lowest form that any start reached. Other isomers weren't searched for, and may lie lower. The check that follows covers only the members that are marked as within it. On 16 measured thresholds of dissociative ionisation (of halomethanes, three hydrides and three carbonyls), ωB97M-V is off by a mean of 0.25 eV (2.1%), which passes the limit of 3% that was set beforehand, as do its trends."], "members": [{"member": "e⁻ + RuH2 → RuH⁺ + H + 2 e⁻", "note": "The methods disagree on the spin of RuH⁺: the triplet is lower in ωB97M-V, by up to 0.20 eV. The relaxed RuH⁺ is taken as the quintet in every method.", "ωB97M-V": 10.85, "PBE0-D3(BJ)": 10.77, "r²SCAN-D4": 10.98, "B2GP-PLYP-D3(BJ)": 10.72, "CCSD(T)": 10.78}, {"member": "e⁻ + Ru(O)H2 → Ru(O)H⁺ + H + 2 e⁻", "note": "The singlet of Ru(O)H⁺ lies too close to its triplet to be sure of its spin.", "ωB97M-V": 11.77, "PBE0-D3(BJ)": 11.83, "r²SCAN-D4": 12.06, "B2GP-PLYP-D3(BJ)": 11.73, "CCSD(T)": 11.8}, {"member": "e⁻ + RuO2H2 → RuO2H⁺ (rearranged) + H + 2 e⁻", "note": "RuO2H⁺ has 1 stretched or broken Ru–H bond (2.50 Å) and 1 new O–H contact at a bonding distance (0.97 Å). So this value isn't comparable with an intact ion's. ωB97M-V is 0.59 eV from CCSD(T) for this value, so the main value is unsure. CCSD(T) is unsure, since its triples move it by 0.67 eV for this value."}]}, {"quantity": "the threshold at 0 K of dissociative attachment, with the electron on what remains, in eV", "methods_and_checks": ["A threshold is the least energy that an electron has to bring for the parts at rest, with no barrier or resonance calculated, and a negative one means that the step gives out energy. Single points in PySCF, in a triple-zeta basis with diffuse functions (quadruple zeta for CCSD(T)), on ωB97X-D3(BJ) structures, with a shared spin–orbit shift and, unless the value is vertical, zero-point energy. A member may never have been made. Each ion has the lowest form that any start reached. Other isomers weren't searched for, and may lie lower. Thresholds of attachment aren't checked against measurements."], "members": [{"member": "e⁻ + RuH2 → RuH⁻ + H", "note": "In ωB97M-V, RuH⁻ is a mixture of spins (⟨S²⟩ is 2.32, against 2.00 for a pure triplet), and no energy is corrected for that.", "ωB97M-V": 1.96, "PBE0-D3(BJ)": 1.9, "r²SCAN-D4": 1.94, "B2GP-PLYP-D3(BJ)": 2.01, "CCSD(T)": 1.88}, {"member": "e⁻ + Ru(O)H2 → Ru(O)H⁻ + H", "note": "The quintet of Ru(O)H⁻ lies too close to its triplet to be sure of its spin. In the reference determinant of B2GP-PLYP-D3(BJ), Ru(O)H⁻ is a mixture of spins (⟨S²⟩ is 2.27, against 2.00 for a pure triplet), which makes B2GP-PLYP-D3(BJ) less sure.", "ωB97M-V": 1.37, "PBE0-D3(BJ)": 1.39, "r²SCAN-D4": 1.48, "B2GP-PLYP-D3(BJ)": 1.55, "CCSD(T)": 1.33}, {"member": "e⁻ + RuO2H2 → RuO2H⁻ + H", "ωB97M-V": -0.03, "PBE0-D3(BJ)": 0.1, "r²SCAN-D4": 0.36, "B2GP-PLYP-D3(BJ)": 0.29, "CCSD(T)": 0.14}], "agreement": {"margin": 0.05, "all methods": {"on_each_member's_sign": {"agree": 2, "disagree": 0, "too_close_to_tell": 1}, "on_each_pair's_order": {"agree": 3, "disagree": 0}}, "PBE0-D3(BJ) against ωB97M-V": {"on_each_member's_sign": {"agree": 2, "disagree": 0, "too_close_to_tell": 1}, "on_each_pair's_order": {"agree": 3, "disagree": 0}, "mean_difference": 0.03, "mean_absolute_difference_as_percent_of_the_mean_size": 6.2, "mean_absolute_difference_in_changes_between_members_as_percent_of_their_mean_size": 9.5}, "r²SCAN-D4 against ωB97M-V": {"on_each_member's_sign": {"agree": 2, "disagree": 0, "too_close_to_tell": 1}, "on_each_pair's_order": {"agree": 3, "disagree": 0}, "mean_difference": 0.16, "mean_absolute_difference_as_percent_of_the_mean_size": 15.5, "mean_absolute_difference_in_changes_between_members_as_percent_of_their_mean_size": 20.6}, "B2GP-PLYP-D3(BJ) against ωB97M-V": {"on_each_member's_sign": {"agree": 2, "disagree": 0, "too_close_to_tell": 1}, "on_each_pair's_order": {"agree": 3, "disagree": 0}, "mean_difference": 0.183, "mean_absolute_difference_as_percent_of_the_mean_size": 16.4, "mean_absolute_difference_in_changes_between_members_as_percent_of_their_mean_size": 13.6}, "CCSD(T) against ωB97M-V": {"on_each_member's_sign": {"agree": 2, "disagree": 0, "too_close_to_tell": 1}, "on_each_pair's_order": {"agree": 3, "disagree": 0}, "mean_difference": 0.0167, "mean_absolute_difference_as_percent_of_the_mean_size": 8.6, "mean_absolute_difference_in_changes_between_members_as_percent_of_their_mean_size": 12.6}}}]}